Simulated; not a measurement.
{"material": "amorphous Ni₇₅Cu₁₇Si₈", "nominal_atomic_percent": {"Cu": 17.0, "Ni": 75.0, "Si": 8.0}, "how_its_cells_were_made": "The learned potential PET-MAD-S 1.6 cooled 6 melts of about 99 atoms (starting temperature 1600 to 2000 K) at 18 to 170 K/ps, with its pressure corrected to DFT's, to 45% of their starting temperature, and then to 300 K in a few ps. VASP, in r²SCAN at one k-point, with collinear spin from a ferromagnetic start, then relaxed each glass's atoms and volume at 0 K. So fast a quench leaves more disorder than a real glass has, and the composition may really crystallise or unmix.", "cell": "Number 4 of 5. One cell's values scatter about the glass's.", "atoms_in_the_cell": {"Cu": 18, "Ni": 77, "Si": 8}, "structure": {"method": "A learned potential's quench, relaxed in r²SCAN by VASP.", "cubic_cell_side_angstrom": 10.386, "positions_angstrom": {"Cu": [[3.58, 0.59, 4.78], [9.92, 2.84, 3.41], [1.88, 2.3, 3.98], [5.8, 5.6, 4.7], [2.91, 1.14, 8.71], [7.66, 9.01, 6.6], [2.67, 6.85, 9.77], [6.77, 8.18, 4.37], [4.91, 7.08, 8.46], [3.46, 4.18, 3.3], [2.0, 4.17, 5.7], [4.47, 8.34, 3.73], [1.2, 6.43, 5.84], [2.39, 1.86, 6.44], [4.54, 6.24, 2.67], [2.4, 2.65, 1.61], [4.31, 4.86, 9.37], [0.36, 3.8, 1.35]], "Ni": [[4.35, 5.28, 6.75], [0.86, 0.5, 7.71], [8.57, 7.28, 2.21], [4.12, 3.14, 5.28], [1.67, 8.5, 0.83], [7.46, 1.97, 9.88], [4.83, 7.62, 6.05], [7.47, 7.66, 8.55], [1.21, 0.25, 5.27], [7.56, 1.69, 3.09], [2.2, 5.21, 7.92], [0.11, 2.44, 5.87], [8.01, 9.62, 2.72], [8.11, 3.17, 7.84], [0.89, 0.76, 2.13], [3.31, 6.17, 4.77], [0.82, 1.87, 10.22], [2.8, 7.48, 7.33], [6.17, 3.52, 6.28], [4.72, 1.34, 6.96], [0.55, 6.95, 8.12], [5.15, 6.47, 0.42], [5.79, 2.96, 8.57], [1.33, 5.0, 3.36], [5.56, 9.3, 7.76], [6.42, 5.22, 8.09], [6.88, 0.19, 0.95], [7.83, 4.06, 4.06], [8.71, 5.58, 8.7], [2.49, 0.26, 0.45], [9.28, 1.19, 8.65], [4.21, 1.85, 2.85], [5.43, 9.84, 5.56], [9.33, 3.36, 9.81], [3.74, 9.15, 9.35], [6.89, 5.51, 2.24], [6.82, 4.39, 10.28], [9.14, 1.28, 1.25], [10.04, 4.71, 5.03], [2.35, 7.36, 2.84], [3.17, 9.82, 6.99], [6.03, 2.3, 1.35], [8.31, 8.88, 0.32], [9.67, 0.57, 3.86], [2.58, 8.48, 5.1], [0.66, 8.73, 6.52], [9.38, 0.33, 6.35], [8.99, 5.41, 0.65], [4.13, 2.46, 10.3], [8.22, 2.31, 5.49], [0.6, 5.17, 9.7], [4.0, 8.39, 1.27], [2.64, 5.16, 1.12], [5.68, 10.32, 3.1], [4.83, 4.26, 1.31], [7.55, 0.12, 4.83], [5.88, 1.7, 4.83], [7.04, 1.05, 7.21], [10.05, 7.5, 10.16], [5.76, 3.54, 3.36], [8.1, 4.88, 6.33], [1.54, 8.98, 8.83], [3.59, 3.29, 7.79], [0.87, 2.97, 8.1], [9.23, 8.75, 4.7], [9.48, 9.08, 8.31], [9.19, 7.06, 6.57], [0.62, 6.39, 1.53], [6.3, 8.07, 1.98], [8.23, 6.39, 4.46], [10.11, 8.96, 1.97], [5.89, 8.71, 10.12], [5.38, 0.69, 9.31], [0.04, 10.06, 10.29], [2.94, 9.98, 2.74], [8.17, 3.43, 1.67], [0.13, 7.02, 3.82]], "Si": [[1.0, 9.17, 3.68], [2.27, 3.64, 9.77], [6.85, 6.78, 6.5], [9.39, 5.19, 2.84], [4.62, 0.29, 1.07], [10.29, 4.81, 7.29], [7.32, 6.78, 0.23], [7.47, 10.09, 8.99]]}}, "density": {"method": "The volume that VASP's r²SCAN gave after the learned potential's quench.", "known_error": "Against 31 measured amorphous metals it was 3% high on average, and its root-mean-square error in a change was 9%.", "g_per_cm3": 8.73}}